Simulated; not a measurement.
{"formula": "HfZrNi4Ga2", "space_group": "P-6m2", "property": "optical response and colour of a metal", "method": {"name": "r²SCAN", "program": "dft", "known_error": "In our tests on 21 metals, its reflectance near 633 nm missed the measured one by 4 percentage points in the median, but by 19 to 28 in copper, TiN and AuAl₂, and in an earlier test by 38 in VN."}, "notes": ["The spectrum is that of independent particles, without local fields or spin–orbit coupling. The free electrons' damping isn't calculated, but taken as 0.1 eV. The transitions between bands are smeared by 0.1 eV, and their lifetimes, which would smooth peaks and dips, are left out.", "A reflectance is a flat surface's at normal incidence, and the colour is that of its mirror reflection in daylight. They and ε are means over polarisations. The film is free-standing and has that mean ε, and the sunlight is AM1.5G. The sphere is far smaller than the wavelength, and a value for a range is a mean over photon energy. The dip is the lowest clear local minimum from 390 to 750 nm, and its place is only rough.", "The lowest plasmon is taken as the first energy at which ε₁ rises through zero with an ε₂ under 2, or under 5 if that zero is sharp. The strongest peak of energy loss can lie far higher. Over 8 eV ε₁ often grazes zero, so the plasmon can be many eV wide, and another zero could have counted. Its energy hasn't been tested against measurement."], "values": {"unscreened_plasma_energy_of_free_electrons_eV": 4.46, "least_unscreened_plasma_energy_over_polarisations_eV": 3.46, "polarisation_of_plasmon_and_onset": "across c", "lowest_plasmon_eV": 15.05, "interband_onset_eV": null, "reflectance_percent": {"450 nm": 46, "550 nm": 45, "633 nm": 40, "650 nm": 41}, "permittivity_at_633_nm": {"ε1": 4.7, "ε2": 12}, "dip_in_reflectance": {"wavelength_nm": 610, "reflectance_percent": 39}, "interband_ε2": {"0.5 eV": 20, "0.75 eV": 31, "1 eV": 24, "1.25 eV": 18, "1.5 eV": 16, "2 eV": 11, "3 eV": 16, "5 eV": 9.9}, "colour_CIELAB": {"L*": 72, "a*": -3, "b*": -3, "C*": 5}, "sunlight_absorbed_by_an_opaque_piece_percent": 48, "daylight_through_a_10_nm_film_percent": 30, "width_of_hyperbolic_range_eV": 0.0, "absorption_of_a_small_sphere_in_water_um2_per_um3": {"400 to 700 nm": 13, "700 to 1350 nm": 7.1}, "mean_interband_ε2_from_800_to_2500_nm": 23}, "structure": {"cell": {"a": 4.049, "c": 8.025}, "sites": [["Hf", "1a", 0, 0, 0], ["Zr", "1d", "1/3", "2/3", 0.5], ["Ni", "2g", 0, 0, 0.333], ["Ni", "2h", "1/3", "2/3", 0.1637], ["Ga", "2i", "2/3", "1/3", 0.2485]], "relaxed_in": "r²SCAN", "starting_structure": "a calculated one from the Open Quantum Materials Database"}, "ground_state": {"method": "r²SCAN", "program": "dft", "energy_above_hull_meV_per_atom": 0, "magnetic_order": "none"}, "notes_on_the_results": {"notes": ["The free electrons' plasma energy is 4.46 eV (4.9 across c and 3.5 along c). The plasmon is given for light polarised across c, where the crystal conducts best. That polarisation's ε₁ first rises through zero at 1.63 eV, but with an ε₂ of 14 that is too damped to count as a plasmon. The lowest zero that is sharp, or has little loss, is the plasmon at 15.05 eV.", "Up to 8 eV, the mean ε₂ of the transitions between bands has local peaks of 35 at 0.8 eV and 18 at 2.9 eV. For light polarised across c, the ε₂ of the transitions between bands is already over 1 at 0.3 eV, the lowest energy that is looked at, so no onset is given. A clear window, in which it stays under 1 just above the plasmon, is looked for only where the plasmon lies under 5 eV.", "Between 0.5 and 5 eV, a small sphere of it in water absorbs with its most prominent peak at 1.88 eV, where its cross-section for each volume is 13 μm² per μm³ and ε is 1.9 + 12i for the polarisation that absorbs most. By 5 eV that cross-section has risen further, to 50. The sphere's plasmon needs ε₁ near −3.5 and a small ε₂.", "From 0.61 eV to 1.62 eV, ε₁ is negative for one polarisation and positive for another, and that is the widest of several such stretches. But to count as hyperbolic it has to be larger in size than ε₂ in both, and no such range is 0.05 eV wide. Within that stretch it comes nearest at 1.00 eV, where ε is −24 + 29i across c and 13 + 21i along c."]}, "run_times": {"this_property": ["r²SCAN single point with independent-particle optics (8 atoms, 726 k-points, 135 bands, k·p interpolation between the k-points): 1.8 min on 4 vCPUs (AMD EPYC)."]}}